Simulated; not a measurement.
{"formula": "Cs2TlCrF6", "space_group": "Fm-3m", "property": "band gap", "method": {"name": "HSE06, without phonons or spin–orbit coupling, but for the values that name the coupling", "program": "dft", "known_error": "In our tests on 44 magnetic insulators of 3d metals, HSE06 missed the measured gap, mostly an edge of absorption, by 0.7 eV on average, and was usually too wide."}, "notes": ["Whether the gap is direct is judged in the zone of the magnetic cell, which is twice as large as the crystal's primitive cell and folds its bands.", "Excitations within a partly filled d shell can absorb light far below this gap.", "That is with the moments along c, and is only an estimate, since a magnet's band edges may be other states in the two methods.", "The remaining notes are on the crystal's structure and ground state.", "r²SCAN+U can choose the wrong magnetic order, or give one to a crystal that really has none."], "caution": "The crystal's structure or ground state is in some doubt; see the notes after the results.", "values": {"band_gap_eV": 5.73, "gap_type": "direct", "least_direct_gap_eV": 5.73, "band_gap_with_spin_orbit_eV": 5.53, "sizes_of_the_largest_moments_within_atomic_spheres_μB": {"Cr": 2.44}}, "structure": {"cell": {"a": 9.172}, "sites": [["Cs", "8c", 0.25, 0.25, 0.25], ["Tl", "4a", 0, 0, 0], ["Cr", "4b", 0.5, 0.5, 0.5], ["F", "24e", 0.2905, 0, 0]], "relaxed_in": "r²SCAN+U (U = 1 eV on Cr)", "starting_structure": "a calculated one from the Materials Project"}, "ground_state": {"method": "r²SCAN+U", "program": "dft", "energy_above_hull_meV_per_atom": 0, "band_gap_eV": 4.11, "band_gap_with_spin_orbit_eV": 3.91, "magnetic_order": "antiferromagnetic", "kind_of_order_is_decided_in_this_method": false}, "notes_on_the_results": {"notes": ["The gap with spin–orbit coupling is HSE06's, less the 0.20 eV that the coupling takes from the gap in r²SCAN+U on this structure.", "The remaining notes are on the crystal's structure and ground state.", "The magnetic order is undecided, since the lowest states are too close to rank with confidence.", "The gap depends on the order: in r²SCAN+U and on the same k-points, another state, with a net moment of 3.0 μB per formula unit, has a gap that is 0.17 eV narrower."]}, "run_times": {"this_property": ["HSE06 single point with band energies (20 atoms, 16 k-points, bands at 3 k-points, spin-polarised): 41 s on 16 vCPUs (Intel Xeon)."]}}